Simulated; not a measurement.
{"formula": "Rb3Cd2Cl2F5", "space_group": "I4/mmm", "property": "effective masses", "method": {"name": "r²SCAN without spin–orbit coupling or phonons, as the bare bands' conductivity masses, averaged over each edge's carriers at 300 K", "program": "The DFT code and BoltzTraP2 26.3.1", "known_error": "We have no test on bands as narrow as its holes', whose masses depend strongly on the functional, and whose real carriers often hop as small polarons, while in our tests the electrons' masses of 12 semiconductors were 8% off HSE06's."}, "notes": ["A carrier's mass is the harmonic mean over directions.", "The distance to the next band is the least at one k-point, among the states within 0.1 eV of the edge.", "Coordinates of k are in the reciprocal axes of the conventional cell.", "The remaining notes are on the crystal's structure and ground state.", "The gap of a halide in r²SCAN is typically 25 to 35% too narrow, by our tests."], "structure": {"cell": {"a": 4.514, "c": 24.503}, "sites": [["Rb", "2a", 0, 0, 0], ["Rb", "4e", 0, 0, 0.1685], ["Cd", "4e", 0, 0, 0.4106], ["Cl", "4e", 0, 0, 0.306], ["F", "2b", 0, 0, 0.5], ["F", "8g", 0, 0.5, 0.0859]], "relaxed_in": "r²SCAN", "starting_structure": "a calculated one from the Alexandria database"}, "values": {"electron_mass_mₑ": 0.5, "electron_masses_by_direction_mₑ": {"in the ab plane": 0.51, "along c": 0.47}, "electron_density_of_states_mass_mₑ": 0.49, "effective_density_of_conduction_states_at_300_K_per_cm3": 8.5e+18, "conduction_bottom_at": "Γ", "distance_to_the_next_conduction_band_eV": 1.25, "hole_mass_mₑ": 4.1, "hole_masses_by_direction_mₑ": {"in the ab plane": 2.9, "along c": 19}, "hole_density_of_states_mass_mₑ": 7.1, "effective_density_of_valence_states_at_300_K_per_cm3": 4.8e+20, "valence_top_at": "zone-boundary point k = (0.5, 0.5, 0)", "distance_to_the_next_valence_band_eV": 0.18}, "ground_state": {"method": "r²SCAN", "program": "dft", "energy_above_hull_meV_per_atom": 1, "magnetic_order": "none"}, "run_times": {"this_property": ["r²SCAN single point with band energies, 2 runs (12 atoms, 49 k-points): 11 s (bands at 30 k-points) and 12 s (bands at 1 k-point) on 4 vCPUs (Intel Xeon).", "r²SCAN single point with band energies, 4 runs (12 atoms, 49 k-points): from 7 s to 15 s (both of those: bands at 320 k-points) on 16 vCPUs (AMD EPYC), summing to 45 s.", "BoltzTraP2, band interpolation and Boltzmann transport (12 atoms, 7 bands, 429 irreducible k-points): 6 s on 4 vCPUs (Intel Xeon).", "Together these used 14 vCPU-minutes."]}}